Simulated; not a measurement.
{"formula": "CrNb2O6", "space_group": "C2/c", "property": "altermagnetism and spin splitting", "method": {"name": "r²SCAN+U (U = 1 eV on Cr)", "program": "dft", "known_error": "Its classing of a given order agreed with a second analysis for all 137 antiferromagnets in our tests, so it is as sure as the calculated order and structure."}, "notes": ["The remaining notes are on the crystal's structure and ground state.", "In our tests on oxides, the gap in r²SCAN with a U missed measured ones by 0.5 eV on average, and was about as often too wide as too narrow.", "r²SCAN+U can choose the wrong magnetic order, or give one to a crystal that really has none."], "caution": "The crystal's structure or ground state is in some doubt; see the notes after the results.", "structure": {"cell": {"a": 17.575, "b": 4.744, "c": 5.741, "beta": 99.62}, "sites": [["Cr", "4e", 0, 0.004, 0.25], ["Nb", "8f", 0.1712, 0.249, 0.6391], ["O", "8f", 0.0776, 0.0493, 0.5381], ["O", "8f", 0.1403, 0.4801, 0.8587], ["O", "8f", 0.2231, 0.0411, 0.3514]], "relaxed_in": "r²SCAN+U (U = 1 eV on Cr)", "starting_structure": "a calculated one from the Open Quantum Materials Database"}, "values": {"is_altermagnet": false, "largest_spin_moment_within_a_sphere_μB": 2.94}, "ground_state": {"method": "r²SCAN+U", "program": "dft", "energy_above_hull_meV_per_atom": 50, "magnetic_order": "antiferromagnetic"}, "notes_on_the_results": {"notes": ["In the calculated order, spins are opposed in all of the Cr–Cr pairs at 2.87 Å. The real crystal's pattern can be another.", "It isn't an altermagnet, since a translation takes one spin's atoms to the other's, which makes the two spins' bands the same at every k-point. None of the orders that were searched is one.", "The remaining notes are on the crystal's structure and ground state.", "Another structure of this formula, one built by analogy with a form of CrTa₂O₆, in space group P4_2/mnm, lies 46 meV per atom below the crystal."]}}